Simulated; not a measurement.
{"formula": "LaPd4Bi4", "space_group": "I4/m", "property": "electric field gradients and quadrupole couplings", "method": {"name": "r²SCAN+rVV10", "program": "our DFT code", "known_error": "In our tests on 74 crystals, 83 quadrupole couplings of various elements lay typically 10% from the measured ones, and within 25% four times in five, though small ones can be far off."}, "notes": ["The gradients are for atoms at rest. Vzz is the tensor's principal value of largest size. A coupling is the size of eQVzz/h, for the isotope's tabulated quadrupole moment Q (Stone, IAEA, INDC(NDS)-0833, 2021, and for Bi arXiv:2503.19488). The gradients are calculated with harder PAW data than usual, which can change the gradients at elements other than Bi by about a tenth.", "Spin–orbit coupling is left out, which can move the gradients at and beside Bi. In our tests it moved some heavy elements' by next to nothing, and Bi's in Bi₂Se₃ by over half.", "The gradient at Pd is what is left of large parts that cancel. In our repeats of gradients over 0.3 × 10²¹ V/m² that passed our other checks, our DFT code's and VASP's sizes differed by over a quarter at 3 of 36 sites of Pd and 12 of 55 of Pt."], "caution": "Some of these results are doubtful; see the notes after them.", "values": {"sites": {"La": {"Vzz_1e21_V_per_m2": -9.54, "asymmetry": 0.0, "isotope": "139La", "quadrupole_coupling_size_MHz": 47.5, "highest_NQR_line_MHz": 10.2}, "Pd": {"Vzz_1e21_V_per_m2": -5.58, "asymmetry": 0.04, "isotope": "105Pd", "quadrupole_coupling_size_MHz": 89.1, "highest_NQR_line_MHz": 26.7}, "Bi": {"Vzz_1e21_V_per_m2": -45.3, "asymmetry": 0.11, "Vzz_axis": "at right angles to c", "isotope": "209Bi", "quadrupole_coupling_size_MHz": 462, "highest_NQR_line_MHz": 76.9}}}, "structure": {"cell": {"a": 9.819, "c": 4.647}, "sites": [["La", "2a", 0, 0, 0], ["Pd", "8h", 0.3051, 0.4302, 0], ["Bi", "8h", 0.1523, 0.6618, 0]], "relaxed_in": "r²SCAN+rVV10", "starting_structure": "a calculated one from the Alexandria database"}, "ground_state": {"method": "r²SCAN+rVV10", "program": "our DFT code", "energy_above_hull_meV_per_atom": 95, "magnetic_order": "none"}, "notes_on_the_results": {"notes": ["Among the atoms of Bi, Vzz lies along 2 different directions.", "By Löwdin's projections, Bi's p orbital along the axis of Vzz holds 1.18 electrons, and the two across it 1.01 each on average. These counts move charge from anions to cations, so they compare only between sites with like neighbours, and to about 0.03 electron. In our tests an imbalance of under 0.2 electron followed the gradient poorly.", "At La and Pd, a coarser mesh of k-points may change the gradient by up to a quarter, or by 0.04 × 10²¹ V/m² where it is small."]}, "run_times": {"this_property": ["Our DFT code, r²SCAN+rVV10 single point with electric field gradients, 2 runs (9 atoms, 800 eV cutoff): 1.9 min (1,029 k-points) and 2.0 min (2,187 k-points) on 16 vCPUs (AMD EPYC).", "Our DFT code, r²SCAN+rVV10 single point (9 atoms, 375 k-points): 11 s on 16 vCPUs (AMD EPYC).", "Together these used 65 vCPU-minutes."]}}